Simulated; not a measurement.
{"formula": "Y3Zn9Si2", "space_group": "Immm", "property": "Bader charges", "method": {"name": "r²SCAN, with Bader's analysis of the density", "program": "our DFT code", "known_error": "In our tests on over 100 crystals, our DFT code's and VASP's mean charges of an element differed by 0.01 e in the median, and by about 0.3 e at most, in perchlorates, where our DFT code's match a calculation with all the electrons."}, "notes": ["Sites are numbered by element in the order of the structure's list, and are given only where an element's atoms differ by 0.05 e or more.", "A Bader charge is not an oxidation state: in a salt it's usually smaller, and in an alloy it also counts how the atoms share the space.", "Our own script averages the atoms' charges, and gives any maximum of the density on a bond between two like atoms of a non-metal or metalloid to those atoms.", "Electrons between the atoms, as in an electride, count as an atom's unless the density has a maximum there."], "values": {"mean_charges_e": {"Y": 1.63, "Zn": -0.37, "Si": -0.77}, "charges_of_unlike_sites_e": {"Zn1": -0.19, "Zn2": -0.32, "Zn3": -0.47}, "mean_basin_volumes_Å3": {"Y": 15.8, "Zn": 17.1, "Si": 20.6}}, "structure": {"cell": {"a": 4.181, "b": 9.58, "c": 12.117}, "sites": [["Y", "2a", 0, 0, 0], ["Y", "4i", 0, 0, 0.312], ["Zn", "2d", 0.5, 0, 0.5], ["Zn", "8l", 0, 0.2741, 0.1397], ["Zn", "8l", 0, 0.3707, 0.3381], ["Si", "4h", 0, 0.2147, 0.5]], "relaxed_in": "r²SCAN", "starting_structure": "a calculated one from the Alexandria database"}, "ground_state": {"method": "r²SCAN", "program": "our DFT code", "energy_above_hull_meV_per_atom": 105, "magnetic_order": "none"}, "run_times": {"this_property": ["Our DFT code, r²SCAN single point with Bader charges (14 atoms, 400 k-points): 11 s on 16 vCPUs (AMD EPYC)."]}}